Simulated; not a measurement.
{"formula": "C7H13Cl3HgN2", "space_group": "Cc", "property": "electric field gradients and quadrupole couplings", "method": {"name": "r²SCAN+rVV10", "program": "dft", "known_error": "These runs use's own PAW data, which differ from the ground state's."}, "notes": ["The gradients are for atoms at rest. Vzz is the tensor's principal value of largest size. A coupling is the size of eQVzz/h, for the isotope's tabulated quadrupole moment Q (Stone, IAEA, INDC(NDS)-0833, 2021). A site's number counts its element's sites in the structure's order.", "Spin–orbit coupling is left out, which can move the gradients at and beside Hg. In our tests it moved some heavy elements' by next to nothing, and Bi's in Bi₂Se₃ by over half.", "We haven't compared a gradient at Hg with measurement, so the known error doesn't cover it.", "Our tests had no ²H, and no ¹⁴N in a molecule. Where water or a CH₃, NH₃ or NH₄ group turns, a measured coupling is an average, and can be far smaller.", "The remaining notes are on the crystal's structure and ground state.", "The gap in r²SCAN+rVV10 is typically 20 to 30% too narrow, by our tests."], "caution": "Some of these results are doubtful; see the notes after them.", "values": {"sites": {"N1": {"Vzz_1e21_V_per_m2": -4.13, "asymmetry": 0.03, "isotope": "14N", "quadrupole_coupling_size_MHz": 2.04, "highest_NQR_line_MHz": 1.55}, "N2": {"Vzz_1e21_V_per_m2": -3.82, "asymmetry": 0.13, "isotope": "14N", "quadrupole_coupling_size_MHz": 1.89, "highest_NQR_line_MHz": 1.48}, "H1": {"Vzz_1e21_V_per_m2": 2.64, "asymmetry": 0.13, "isotope": "2H", "quadrupole_coupling_size_MHz": 0.182, "highest_NQR_line_MHz": 0.143}, "H2": {"Vzz_1e21_V_per_m2": 2.72, "asymmetry": 0.1, "isotope": "2H", "quadrupole_coupling_size_MHz": 0.188, "highest_NQR_line_MHz": 0.146}, "H3": {"Vzz_1e21_V_per_m2": 2.57, "asymmetry": 0.02, "isotope": "2H", "quadrupole_coupling_size_MHz": 0.178, "highest_NQR_line_MHz": 0.134}, "H4": {"Vzz_1e21_V_per_m2": 2.67, "asymmetry": 0.11, "isotope": "2H", "quadrupole_coupling_size_MHz": 0.185, "highest_NQR_line_MHz": 0.144}, "H5": {"Vzz_1e21_V_per_m2": 2.53, "asymmetry": 0.1, "isotope": "2H", "quadrupole_coupling_size_MHz": 0.175, "highest_NQR_line_MHz": 0.136}, "H6": {"Vzz_1e21_V_per_m2": 2.58, "asymmetry": 0.02, "isotope": "2H", "quadrupole_coupling_size_MHz": 0.178, "highest_NQR_line_MHz": 0.135}, "H7": {"Vzz_1e21_V_per_m2": 2.7, "asymmetry": 0.03, "isotope": "2H", "quadrupole_coupling_size_MHz": 0.187, "highest_NQR_line_MHz": 0.142}, "H8": {"Vzz_1e21_V_per_m2": 2.72, "asymmetry": 0.03, "isotope": "2H", "quadrupole_coupling_size_MHz": 0.188, "highest_NQR_line_MHz": 0.143}, "H9": {"Vzz_1e21_V_per_m2": 2.51, "asymmetry": 0.06, "isotope": "2H", "quadrupole_coupling_size_MHz": 0.173, "highest_NQR_line_MHz": 0.133}, "H10": {"Vzz_1e21_V_per_m2": 2.66, "asymmetry": 0.03, "isotope": "2H", "quadrupole_coupling_size_MHz": 0.184, "highest_NQR_line_MHz": 0.139}, "H11": {"Vzz_1e21_V_per_m2": 2.62, "asymmetry": 0.08, "isotope": "2H", "quadrupole_coupling_size_MHz": 0.181, "highest_NQR_line_MHz": 0.139}, "H12": {"Vzz_1e21_V_per_m2": 2.6, "asymmetry": 0.1, "isotope": "2H", "quadrupole_coupling_size_MHz": 0.179, "highest_NQR_line_MHz": 0.139}, "H13": {"Vzz_1e21_V_per_m2": 2.66, "asymmetry": 0.09, "isotope": "2H", "quadrupole_coupling_size_MHz": 0.184, "highest_NQR_line_MHz": 0.142}, "Hg": {"Vzz_1e21_V_per_m2": -30.8, "asymmetry": 0.76, "Vzz_axis": "at 16° to its shortest bond (to Cl)", "isotope": "201Hg", "quadrupole_coupling_size_MHz": 288, "highest_NQR_line_MHz": 158}, "C1": {"Vzz_1e21_V_per_m2": -2.25, "asymmetry": 0.14}, "C2": {"Vzz_1e21_V_per_m2": -2.71, "asymmetry": 0.34}, "C3": {"Vzz_1e21_V_per_m2": -2.77, "asymmetry": 0.23}, "C4": {"Vzz_1e21_V_per_m2": 0.92, "asymmetry": 0.77}, "C5": {"Vzz_1e21_V_per_m2": 4.08, "asymmetry": 0.18}, "C6": {"Vzz_1e21_V_per_m2": 0.74, "asymmetry": 0.34}, "C7": {"Vzz_1e21_V_per_m2": 4.14, "asymmetry": 0.06}, "Cl1": {"Vzz_1e21_V_per_m2": 18.0, "asymmetry": 0.18, "isotope": "35Cl", "quadrupole_coupling_size_MHz": 35.5, "highest_NQR_line_MHz": 17.9}, "Cl2": {"Vzz_1e21_V_per_m2": 19.2, "asymmetry": 0.03, "isotope": "35Cl", "quadrupole_coupling_size_MHz": 37.9, "highest_NQR_line_MHz": 18.9}, "Cl3": {"Vzz_1e21_V_per_m2": -7.69, "asymmetry": 0.91, "isotope": "35Cl", "quadrupole_coupling_size_MHz": 15.2, "highest_NQR_line_MHz": 8.59}}}, "structure": {"cell": {"a": 16.46, "b": 10.576, "c": 7.331, "beta": 108.63}, "sites": [["N", "4a", 0, 0.1348, 0], ["N", "4a", 0.1068, 0.2012, 0.9151], ["H", "4a", 0.0216, 0.3341, 0.9807], ["H", "4a", 0.0193, 0.0643, 0.4797], ["H", "4a", 0.0953, 0.2695, 0.5598], ["H", "4a", 0.1587, 0.0204, 0.8754], ["H", "4a", 0.1429, 0.3828, 0.8777], ["H", "4a", 0.1885, 0.174, 0.6381], ["H", "4a", 0.1858, 0.4632, 0.6055], ["H", "4a", 0.2108, 0.3576, 0.4442], ["H", "4a", 0.2293, 0.2746, 0.9609], ["H", "4a", 0.2797, 0.3698, 0.6853], ["H", "4a", 0.3663, 0.3651, 0.4052], ["H", "4a", 0.4157, 0.2786, 0.6205], ["H", "4a", 0.4161, 0.4473, 0.6253], ["Hg", "4a", 0.3849, 0.0729, -0.0088], ["C", "4a", 0.0402, 0.2376, 0.9682], ["C", "4a", 0.0414, 0.0295, 0.9631], ["C", "4a", 0.109, 0.0712, 0.9109], ["C", "4a", 0.1621, 0.2671, 0.6531], ["C", "4a", 0.1646, 0.2874, 0.8604], ["C", "4a", 0.2129, 0.3704, 0.5933], ["C", "4a", 0.419, 0.3641, 0.5407], ["Cl", "4a", 0.2878, 0.0886, 0.3131], ["Cl", "4a", 0.4026, 0.2972, 0.0384], ["Cl", "4a", 0.497, 0.0449, 0.7758]], "relaxed_in": "r²SCAN+rVV10", "starting_structure": "a measured one from the Crystallography Open Database"}, "ground_state": {"method": "r²SCAN+rVV10", "program": "dft", "energy_above_hull_meV_per_atom": 170, "magnetic_order": "none"}, "notes_on_the_results": {"notes": ["Where the asymmetry is near 1, Vzz's sign and axis say little.", "The remaining notes are on the crystal's structure and ground state.", "Its volume ends 7% smaller than in the measured structure from which it began. The calculation leaves out thermal and zero-point expansion."]}, "run_times": {"this_property": ["r²SCAN+rVV10 single point with electric field gradients (52 atoms, 60 k-points): 93 s on 4 vCPUs (Intel Xeon)."]}}